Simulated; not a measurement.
{"formula": "MgS", "space_group": "F-43m", "property": "relaxed structure and ground state", "method": {"name": "rVV10", "program": "VASP 6.6.1", "in_general": "The crystal is relaxed with density functional theory in VASP, a plane-wave PAW code, using rVV10, a nonlocal van der Waals functional, with spin. DFT starts from a learned potential's guess (PET-MAD or PET-OMat) where that lies near the starting structure, and from the starting structure too where the guess goes far. A few collinear magnetic orders are tried wherever a moment survives, and the relaxation keeps the starting symmetry unless such an order lowers it. All this is at 0 K, for perfectly ordered crystals, without zero-point energy, spin–orbit coupling or a Hubbard U. VASP gives the energies, forces and stresses, and our own optimiser moves the atoms and the cell, with the stress corrected for the finite cutoff."}, "structure": {"cell": {"a": 5.686}, "sites": [["Mg", "4a", 0, 0, 0], ["S", "4c", 0.25, 0.25, 0.25]], "relaxed_in": "rVV10", "starting_structure": "a calculated one from the Open Quantum Materials Database", "before_relaxation": {"space_group": "F-43m", "cell": {"a": 5.68}, "sites": [["Mg", "4a", 0, 0, 0], ["S", "4c", 0.25, 0.25, 0.25]]}}, "values": {"volume_Å3_per_atom": 22.97, "density_g_per_cm3": 2.04, "formation_energy_eV_per_atom": -1.527, "band_gap_eV": 3.22, "least_direct_gap_eV": 3.22, "magnetic_order": "none"}, "notes_on_the_results": {"notes": ["Relaxed MgS: space group F-43m, 2 atoms in the primitive cell, 22.97 Å³ per atom, 2.04 g/cm³", "Neighbours: Mg has 4 S at 2.46 Å [MgS₄ tetrahedron]. S has 4 Mg at 2.46 Å.", "Formation energy: −1.527 eV per atom, from hcp Mg (space group P6_3/mmc) and orthorhombic S₈ (space group Fddd).", "Magnetism: no moments survive from a start with parallel spins.", "Band gap (rVV10): 3.22 eV, direct, at Γ."]}, "run_times": {"this_calculation": ["VASP, rVV10 single point, 2 runs (2 atoms): 9 s (432 k-points) and 10 s (5×5×5 k-mesh, spin-polarised, light settings) on 16 vCPUs (Intel Xeon).", "The learned potential PET-OMat, finite-difference Hessian to precondition DFT's relaxation (2 atoms): 10 s on 4 vCPUs (Intel Xeon).", "VASP, rVV10 relaxation (2 atoms, 5×5×5 k-mesh, 3 steps): 14 s on 16 vCPUs (Intel Xeon).", "VASP, rVV10 single point with band energies (2 atoms, 6×6×6 k-mesh, bands at 82 k-points): 16 s on 16 vCPUs (Intel Xeon).", "Together these used 14 vCPU-minutes."]}}